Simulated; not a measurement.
{"step": "Ru(hfac)2(CO)2* → Ru(hfac)(CO)2* + hfac*", "covered_by": "CO*, 6 in the cell, or 3.8 a nm²", "abbreviations": {"hfac": "hexafluoroacetylacetonate, C5HO2F6"}, "face": "Ru(0001)", "about": "Part of a network of reactions for the thermal atomic layer deposition of Ru on itself. The slab was cut from the crystal at rev-vdW-DF2's lattice (a = 2.711, c = 4.276 Å), and is 6.4 Å thick, with its lowest 50% of atoms held. In rev-vdW-DF2's tests of this slab with Cl, CO and an adatom, a finer k-mesh than the energies' moved an energy of adsorption by up to 0.01 eV (0.5%), a wider cell (where the site was the same) by 0.01 eV (0.6%), and more held layers by 0.07 eV (3.3%), where the percentages are of those energies' mean size.", "method": "Plane-wave PAW DFT in our DFT code. rev-vdW-DF2 made the structures and vibrations, from starts that learned potentials proposed, and r²SCAN+rVV10, optB88-vdW and RPBE are single points on those structures. optB88-vdW is close kin to rev-vdW-DF2, so their agreement shows little. RPBE has no dispersion, so it binds large fragments too weakly, to the slab and to each other. A star marks what is adsorbed. Energies are electronic, with no zero-point energy unless they say so. PET-MAD ran with D3 dispersion. The slab is Ru100, with its lowest 50 atoms held, in a cell of 1.59 nm² by 27.5 Å, with a dipole correction. Its k-mesh is 2×2 shifted for structures and 3×3 shifted for energies, which are extrapolated from a Gaussian smearing of 0.2 eV. Each energy had a search for lower electronic states. rev-vdW-DF2's also tested for a magnet, and the other methods have spin only where it found one. In a bond or a structure the slab's atoms are marked (s) and the layer's (l), and z is from the slab's highest atom under the layer alone. Atoms count as bonded within 1.22 times the sum of their covalent radii plus 0.1 Å, and hollows of different stacking aren't told apart. Wavenumbers are with the slab held still, so by the reduced mass the stretch of a bond to one of its atoms is too low, by up to about half where that atom is much the lighter. The layer is held still too, so the stretch of a heavy atom's bond to one of its light atoms can be several times too low. The layer's copies are spectators, and whatever the equation names is added to them. Every structure has that same count, which stay whole on the slab but are arranged anew, and its energy is taken against the layer alone, as its own search arranged it, which needn't be the lowest way. What is added can squeeze the spectators into the rest of a small cell, which can cost more than on a wide face at this coverage. Only a metal atom that is added, bare or in a complex, may bond to spectators, and not if one of its ligands is their like. Any other bond to one counts as another species, and so as another step. Whether such a layer would form, or last at a process's temperature, isn't tested here. Each reactant and product is at its lowest found, in a cell of its own with the whole layer. But Ru(hfac)2(CO)2* was sought by landing the free molecule, so a lower form may lie behind a barrier. A path may pass through such a form, and the values still count from the given one.", "the_layer_alone_in_rev-vdW-DF2": {"copies_by_their_bonds": {"C to 1 Ru": 6}}, "search": "The learned potential PET-MAD began 64 scans, tried tops in 96 further arrangements of the spectators, and refined the lowest. A further search put DFT's top on the clean face among the spectators. DFT tried only the lowest few paths, and a lower one may exist. Moves between sites, of the spectators too, are taken to be faster than the step.", "known_errors": ["Against 15 barriers of small molecules on Ru, Rh, Ir and NiAl, derived from measurements (three are those of functionals that match molecular beams, one of them RPBE), the mean absolute error was 0.41 eV (46% of the mean size) in rev-vdW-DF2, 0.50 (55%) in r²SCAN+rVV10, 0.35 (39%) in optB88-vdW and 0.16 (18%) in RPBE. On average rev-vdW-DF2 put the 7 from the gas 0.56 eV (77%) too low, the 5 splittings on the surface 0.29 eV (31%) too low and the 3 recombinations 0.28 eV (22%) too high. In rev-vdW-DF2, 29 differences between them of over 0.2 eV (0.87 on average) were 58% off, and 86% had the right sign. So rev-vdW-DF2 missed our pass mark (0.2 eV and 25%, with differences under 50% off and 85% right in sign). RPBE met it. Trends between faces are barely tested. No measured case had a halogen, a precursor or a large ligand, or was on Mo or a silicide.", "In all 26 whole reactions that were checked against tabulated enthalpies (of metal halides, carbonyls and RuO₄), all four methods put the way from the gaseous precursor to the film too far uphill, by a mean 1.6 to 1.9 eV a molecule (47% to 57% of the mean size). Their spread doesn't show this error, and how it's shared among the steps is unknown.", "That check is of clean faces. Among spectators only two values were checked, water's binding among O on Ru and CO's barrier to burning among O on Rh (with 0.44 of a layer, against the measured 0.5), and the mean absolute error was 0.18 eV (20% of the mean size) in rev-vdW-DF2, 0.33 (37%) in r²SCAN+rVV10, 0.18 (21%) in optB88-vdW and 0.27 (30%) in RPBE. These are too few for a pass.", "A lower arrangement may exist. A fragment that is no step's reactant has seldom had such a start.", "Of 161 random states and tops on covered faces, a search twice as long from another seed found one lower by over 0.1 eV for 29 (18%), by 1.12 eV at most, and only a higher one for 25. It found one for 1 of the 2 that had none.", "In 14 random cases with no spin in the narrower cells, VASP's r²SCAN+rVV10 gave the saddles' heights over their two ends within 0.008 eV of this program's on average (1.0% of their mean size), and 0.04 eV at worst."], "outcome": "The top is a saddle that was converged on DFT's forces, with a negative curvature along its mode. DFT relaxations from its two sides gave the structures before and after it. Those could stop at 0.05 eV/Å, so either may be a shelf and no true minimum. It's the highest point of a path of several stages, not all of which DFT followed. The Ru–O distance is already 2.66 Å in the minimum before this saddle, which is past what counts as a bond. ", "top_above_the_reactants_eV": {"covered": {"r²SCAN+rVV10": 0.56, "optB88-vdW": 0.59}}, "top_above_the_free_molecule_eV": {"covered": {"r²SCAN+rVV10": -3.3, "optB88-vdW": -2.44, "RPBE": 2.2, "signs": "differ, but only by RPBE's"}}, "entrance": "PET-MAD pressed the molecule through the layer onto the slab and lifted it off in several ways, and DFT relaxed only the highest point of the lowest one or two, with the height of its centre held and springs that keep its bonds from stretching far, which can raise it. A point whose layer then moved by over 0.8 Å is passed over, so the easiest way in may be lower. It lay 3.5 Å from the slab, and at -0.24 eV against the free molecule in rev-vdW-DF2. So no clear barrier over the gas was seen, but the potential may hide one further in. The layer moved by up to 0.3 Å in that relaxation, so a point further in may lie higher.", "rates": {"about": "By transition-state theory, at kT/h over the highest in free energy of the top and the two sides, with no tunnelling, diffusion or count of equivalent paths. Where two fragments meet, a constant is per site, and is to be multiplied by both coverages. The adsorbate's atoms vibrate harmonically on a rigid slab, with imaginary modes and those under 50 cm⁻¹ raised to that, which understates the entropy of what is loosely bound. They leave out the layer's own vibrations and the entropy of its arrangements. The products apart have no energy here, so no rise to them is counted.", "°C": [200, 300, 400], "forward": {"rev-vdW-DF2_zero_point_change_to_the_top_eV": -0.06, "rev-vdW-DF2_prefactor_over_the_top_at_300_°C_per_s": "6.6e+13", "log10_rate_constant_per_s": {"rev-vdW-DF2": [7.7, 8.8, 9.6], "r²SCAN+rVV10": [8.4, 9.5, 10.2], "optB88-vdW": [8.1, 9.2, 9.9], "RPBE": [7.7, 8.9, 9.7], "range": [0.7, 0.7, 0.6], "range_without_RPBE": [0.7, 0.7, 0.6]}}, "from_the_gas": {"about": "Of an ideal gas that is trapped at every collision, and then either leaves or takes this step, on 15 sites a nm². It assumes a free way to where the path begins, which may be a ready hole in the layer, so the real chance may be orders of magnitude lower.", "collisions_per_site_and_s_at_10_Pa": [3400.0, 3100.0, 2800.0], "log10_chance_per_collision_if_the_way_in_is_free": {"rev-vdW-DF2": [0.0, 0.0, 0.0], "r²SCAN+rVV10": [0.0, 0.0, 0.0], "optB88-vdW": [0.0, 0.0, 0.0], "RPBE": [-29.7, -25.7, -22.8], "range": [29.7, 25.7, 22.8], "range_without_RPBE": [0.0, 0.0, 0.0]}}}, "in_rev-vdW-DF2": {"apart": {"Ru(hfac)2(CO)2*": "Ru to 2 Ru; C to 3 Ru; O to 1 Ru (×3); C to 1 Ru (×3)"}, "along_the_path": {"before": {"eV_against_the_top_on_the_structures_mesh": -0.46, "parting_Ru1–O20_Å": 2.66, "bonded": "Ru to 3 Ru; C to 2 Ru; O to 1 Ru; C to 1 Ru (×4); O to 2 Ru (×2)"}, "top": {"eV_against_the_top_on_the_structures_mesh": 0.0, "parting_Ru1–O20_Å": 3.04, "bonded": "Ru to 3 Ru; C to 2 Ru; O to 1 Ru (×3); C to 1 Ru (×3)"}, "after": {"eV_against_the_top_on_the_structures_mesh": -0.43, "parting_Ru1–O20_Å": 3.36, "bonded": "Ru to 3 Ru; C to 2 Ru; O to 1 Ru (×3); C to 1 Ru (×3)"}}, "at_the_top": {"bonds_to_the_slab_Å": {"Ru1–Ru(s)": [2.67, 2.72, 2.72], "C2–Ru(s)": [2.04, 2.35], "O3–Ru(s)": [2.25], "C4–Ru(s)": [2.06], "O20–Ru(s)": [2.18], "C21–Ru(s)": [2.15], "C24–Ru(s)": [2.17], "O25–Ru(s)": [2.15]}, "own_bonds_Å": {"Ru1–C2": 1.92, "C2–O3": 1.23, "Ru1–C4": 2.03, "C4–O5": 1.19, "Ru1–O6": 2.03, "O6–C7": 1.27, "C7–C8": 1.39, "C8–C10": 1.4, "Ru1–O11": 2.08, "C10–O11": 1.27, "C10–C12": 1.55, "C12–F13": 1.33, "C12–F14": 1.35, "C12–F15": 1.36, "C7–C16": 1.54, "C16–F17": 1.35, "C16–F18": 1.35, "C16–F19": 1.35, "O20–C21": 1.32, "C21–C22": 1.46, "C22–C24": 1.45, "C24–O25": 1.32, "C24–C26": 1.52, "C26–F27": 1.36, "C26–F28": 1.35, "C26–F29": 1.35, "C21–C30": 1.52, "C30–F31": 1.35, "C30–F32": 1.35, "C30–F33": 1.36}, "bader_charge_e": -1.76, "bader_charges_e": {"Ru1": 0.84, "C2": 0.55, "O3": -1.08, "C4": 0.73, "O5": -1.08, "O6": -1.07, "C7": 0.78, "C8": 0.0, "C10": 0.81, "O11": -1.06, "C12": 1.78, "F13": -0.62, "F14": -0.62, "F15": -0.61, "C16": 1.78, "F17": -0.61, "F18": -0.62, "O20": -1.01, "C21": 0.59, "C22": -0.13, "C24": 0.6, "O25": -1.02, "C26": 1.75, "F27": -0.61, "F28": -0.64, "F29": -0.64, "C30": 1.75, "F31": -0.61, "F32": -0.64, "F33": -0.64}, "work_function_eV": {"the_layer_alone": 5.92, "with_it": 5.8}, "wavenumbers_cm-1": "29i 21 25 31 39 48 51 54 59 63 69 71 82 86 91 96 105 116 123 126 142 160 168 183 198 201 208 234 251 252 255 257 266 275 315 317 319 337 341 344 353 367 384 420 425 431 444 449 467 485 488 496 504 510 547 553 556 572 586 595 621 656 660 691 709 718 741 743 768 796 815 857 933 998 1030 1061 1065 1076 1083 1087 1093 1103 1121 1146 1157 1177 1206 1234 1279 1286 1307 1382 1428 1520 1522 1562 1753 3024 3144", "to_the_nearest_spectators_Å": ["O3–C(l) 2.82", "F29–O(l) 2.83", "F29–C(l) 2.90"], "structure_Å": "Ru1 0.00 0.00 2.15; C2 0.52 1.77 1.62; O3 0.35 2.91 2.07; C4 -1.95 0.54 1.95; O5 -2.91 0.66 2.63; O6 1.82 -0.34 3.00; C7 2.10 -0.88 4.11; C8 1.21 -1.37 5.06; H9 1.60 -1.81 5.98; C10 -0.17 -1.25 4.90; O11 -0.81 -0.78 3.91; C12 -1.06 -1.68 6.09; F13 -2.35 -1.72 5.77; F14 -0.68 -2.91 6.54; F15 -0.89 -0.81 7.12; C16 3.62 -0.92 4.38; F17 4.07 0.33 4.63; F18 3.93 -1.71 5.42; F19 4.27 -1.38 3.29; O20 -1.38 -2.69 1.80; C21 -1.33 -3.98 2.08; C22 -0.09 -4.75 2.08; H23 -0.14 -5.74 2.54; C24 1.20 -4.09 2.09; O25 1.33 -2.80 1.85; C26 2.28 -4.68 2.99; F27 1.97 -4.43 4.29; F28 3.50 -4.13 2.76; F29 2.38 -6.02 2.86; C30 -2.45 -4.50 2.97; F31 -2.16 -4.25 4.27; F32 -3.64 -3.91 2.70; F33 -2.60 -5.85 2.85; Ru(s) -0.01 -1.40 -0.12; Ru(s) -1.42 0.84 -0.01; Ru(s) 1.32 0.92 -0.05; Ru(s) -0.03 3.26 -0.12; Ru(s) -1.44 -3.82 -0.06; Ru(s) 1.38 -3.80 -0.05; C(l) 1.42 5.51 1.85; O(l) 5.13 -6.69 2.97; C(l) 1.53 -8.61 1.85"}}, "notes": ["On the clean face, the saddle's mode hardly changes the reacting Ru–O distance, so it's mainly another motion, such as a turn, a slide or an approach to the slab.", "In RPBE the reactant lies above the free molecule at this structure, so barriers and rates from that state mean little there."], "run_times": ["a search for a fragment's layers with the learned potential PET-MAD (162 atoms): 6,387 s on 16 vCPUs (Intel Xeon).", "anneals by molecular dynamics, and relaxations with a learned potential, and not DFT (112 atoms): 91 s on one shared H100.", "relaxations with a learned potential, and not DFT (112 atoms): 1 s on one shared H100.", "rev-vdW-DF2 relaxation of a slab in our DFT code, 4 runs (112 atoms): 231 to 380 s each on 16 vCPUs (AMD EPYC, Intel Xeon).", "rev-vdW-DF2 single point on a slab in our DFT code, with a search for lower electronic states, 3 runs (112 atoms): 101 to 1,570 s each on 16 vCPUs (AMD EPYC, Intel Xeon).", "a search for a fragment's poses with the learned potential PET-MAD (133 atoms): 2,227 s on 16 vCPUs (AMD EPYC).", "a search for a step's saddles with the learned potential PET-MAD, 3 runs (133 to 145 atoms): 1,830 to 8,297 s each on 16 vCPUs (AMD EPYC, Intel Xeon).", "a search for a fragment's poses among spectators with the learned potential PET-MAD (145 atoms): 1,934 s on 16 vCPUs (AMD EPYC).", "rev-vdW-DF2 search for a saddle and its ends in our DFT code, with the learned potential PET-MAD choosing the steps, 2 runs (145 atoms): 5,345 to 14,213 s each on 16 vCPUs (Intel Xeon).", "r²SCAN+rVV10 single point on a slab in our DFT code, with a search for lower electronic states, 2 runs (112 to 145 atoms): 564 to 991 s each on 16 vCPUs (Intel Xeon).", "optB88-vdW single point on a slab in our DFT code, with a search for lower electronic states, 2 runs (112 to 145 atoms): 188 to 270 s each on 16 vCPUs (Intel Xeon).", "RPBE single point on a slab in our DFT code, with a search for lower electronic states, 2 runs (112 to 145 atoms): 74 to 196 s each on 16 vCPUs (AMD EPYC, Intel Xeon).", "a run of our DFT code that needed more memory (145 atoms): 1,082 s on 16 vCPUs (Intel Xeon).", "rev-vdW-DF2 single point on a slab in our DFT code, with a search for lower electronic states (145 atoms): 752 s on 32 vCPUs (Intel Xeon).", "rev-vdW-DF2 force constants of an adsorbate by finite differences in our DFT code, 6 runs (145 atoms): 1,827 to 5,532 s each on 16 vCPUs (Intel Xeon)."]}